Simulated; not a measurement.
{"formula": "CaPtZn", "space_group": "P6_3/mmc", "property": "Bader charges", "method": {"name": "r²SCAN, with Bader's analysis of the density", "program": "our DFT code", "known_error": "In our tests on over 100 crystals, our DFT code's and VASP's mean charges of an element differed by 0.01 e in the median, and by about 0.3 e at most, in perchlorates, where our DFT code's match a calculation with all the electrons."}, "notes": ["A Bader charge is not an oxidation state: in a salt it's usually smaller, and in an alloy it also counts how the atoms share the space.", "Our own script averages the atoms' charges, and gives any maximum of the density on a bond between two like atoms of a non-metal or metalloid to those atoms.", "Electrons between the atoms, as in an electride, count as an atom's unless the density has a maximum there.", "The values leave out spin–orbit coupling."], "caution": "The crystal's structure or ground state is in some doubt; see the notes after the results.", "structure": {"cell": {"a": 4.333, "c": 7.65}, "sites": [["Ca", "2a", 0, 0, 0], ["Pt", "2c", "1/3", "2/3", 0.25], ["Zn", "2d", "1/3", "2/3", 0.75]], "relaxed_in": "r²SCAN", "starting_structure": "a calculated one from the Open Quantum Materials Database"}, "values": {"mean_charges_e": {"Ca": 1.43, "Pt": -1.51, "Zn": 0.08}, "mean_basin_volumes_Å3": {"Ca": 13.5, "Pt": 31.2, "Zn": 17.5}}, "ground_state": {"method": "r²SCAN", "program": "our DFT code", "energy_above_hull_meV_per_atom": 61, "magnetic_order": "none"}, "notes_on_the_results": {"notes": ["The remaining notes are on the crystal's structure and ground state.", "The crystal lies 61 meV per atom above another structure of this formula, one built by analogy with a form of CaPdZn, in space group Pnma."]}, "run_times": {"this_property": ["Our DFT code, r²SCAN single point with Bader charges (6 atoms, 1,008 k-points): 22 s on 4 vCPUs (Intel Xeon)."]}}